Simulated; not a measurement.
{"formula": "In2O3", "space_group": "Ia-3", "property": "relaxed structure and ground state", "method": {"name": "optB86b-vdW", "program": "VASP 6.6.1", "in_general": "The crystal is relaxed with density functional theory in VASP, a plane-wave PAW code, using optB86b-vdW, a nonlocal van der Waals functional, with spin. DFT starts from a learned potential's guess (PET-MAD or PET-OMat) where that lies near the starting structure, and from the starting structure too where the guess goes far. A few collinear magnetic orders are tried wherever a moment survives, and the relaxation keeps the starting symmetry unless such an order lowers it. All this is at 0 K, for perfectly ordered crystals, without zero-point energy, spin–orbit coupling or a Hubbard U. VASP gives the energies, forces and stresses, and our own optimiser moves the atoms and the cell, with the stress corrected for the finite cutoff."}, "values": {"volume_Å3_per_atom": 13.31, "density_g_per_cm3": 6.93, "formation_energy_eV_per_atom": -1.726, "band_gap_eV": 1.03, "least_direct_gap_eV": 1.03, "magnetic_order": "none"}, "structure": {"cell": {"a": 10.212}, "sites": [["In", "8a", 0, 0, 0], ["In", "24d", 0.2838, 0, 0.25], ["O", "48e", 0.0954, 0.1402, 0.6321]], "relaxed_in": "optB86b-vdW", "starting_structure": "a measured one from the Crystallography Open Database", "before_relaxation": {"space_group": "Ia-3", "cell": {"a": 10.117}, "sites": [["In", "8a", 0, 0, 0], ["In", "24d", 0.2837, 0, 0.25], ["O", "48e", 0.0942, 0.1412, 0.6296]]}}, "measured": ["Measured at an unlisted temperature: a = 10.117 Å (Marezio, Acta Crystallographica, 1966; COD 2310009). The relaxed volume is 2.8% larger. In the measured cell, the relaxed fractional coordinates put every atom within 0.03 Å of its measured place."], "notes_on_the_results": {"notes": ["Relaxed In₂O₃: space group Ia-3, 40 atoms in the primitive cell, 13.31 Å³ per atom, 6.93 g/cm³", "Neighbours: In1 has 6 O at 2.19 Å [InO₆ octahedron, angles 81 to 99°]. In2 has 6 O (2 at 2.15, 2 at 2.22 and 2 at 2.24 Å). O has 4 In at 2.15 to 2.24 Å. The shortest In–In distance is 3.38 Å.", "Formation energy: −1.726 eV per atom, from tetragonal In (space group I4/mmm) and O₂ molecules.", "Magnetism: no moments survive from a start with parallel spins.", "Band gap (optB86b-vdW): 1.03 eV, direct, at Γ."]}, "run_times": {"this_calculation": ["The learned potential PET-MAD, first guess at the structure, which DFT may not use (40 atoms): 16 s on 4 vCPUs (Intel Xeon).", "VASP, optB86b-vdW single point, 2 runs (40 atoms): 3.5 min (2×2×2 k-mesh, spin-polarised, light settings) and 4.1 min (32 k-points) on 32 vCPUs.", "The learned potential PET-OMat, finite-difference Hessian to precondition DFT's relaxation (40 atoms): 10 s on 4 vCPUs (AMD EPYC).", "VASP, optB86b-vdW relaxation (40 atoms, 2×2×2 k-mesh, 3 steps): 4.4 min on 32 vCPUs (Intel Xeon).", "VASP, optB86b-vdW single point with band energies (40 atoms, 3×3×3 k-mesh, bands at 27 k-points): 9.4 min on 32 vCPUs (AMD EPYC).", "Together these used 11 vCPU-hours."]}}